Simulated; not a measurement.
{"formula": "YCo2B2", "space_group": "I4/mmm", "property": "Raman spectrum", "method": {"name": "harmonic modes at Γ, from force constants by perturbation theory in r²SCAN", "program": "The DFT code, with our own scripts for the modes and their symmetries", "known_error": "In our tests on 8 metals, half of 23 measured Raman lines were met within 2.1%, but three were 13 to 15% off."}, "notes": ["Only a few kinds of bond are examined in naming a mode's motion, so it may also stretch others.", "The lines' areas aren't calculated.", "The k-points can move a metal's low modes far: in our tests a denser mesh raised one by half in one metal, and made a large imaginary one real in another."], "caution": "Some of these results are doubtful; see the notes after them.", "values": {"lines_allowed_by_symmetry": 4, "strongest_line_cm-1": null, "strongest_line_percent_of_area": null, "strongest_line_efficiency_1e-9_per_cm_per_sr": null, "total_efficiency_1e-9_per_cm_per_sr": null, "lines": [{"frequency_cm-1": 247, "symmetry": "B1g", "kinetic_energy_and_motion": "Co 100%"}, {"frequency_cm-1": 342, "symmetry": "Eg", "kinetic_energy_and_motion": "Co 90%"}, {"frequency_cm-1": 503, "symmetry": "A1g", "kinetic_energy_and_motion": "B 100%"}, {"frequency_cm-1": 607, "symmetry": "Eg", "kinetic_energy_and_motion": "B 90%; stretches Co–B"}], "optical_modes_by_where_symmetry_allows_them": {"Raman": "A1g + B1g + 2Eg", "infrared": "2A2u + 2Eu"}}, "structure": {"cell": {"a": 3.531, "c": 9.425}, "sites": [["Y", "2a", 0, 0, 0], ["Co", "4d", 0, 0.5, 0.25], ["B", "4e", 0, 0, 0.3451]], "relaxed_in": "r²SCAN", "starting_structure": "a calculated one from the Materials Project"}, "ground_state": {"method": "r²SCAN", "program": "dft", "energy_above_hull_meV_per_atom": 0, "magnetic_order": "none"}, "notes_on_the_results": {"notes": ["In r²SCAN the crystal has no gap, so any laser would be in resonance.", "A separate calculation of its harmonic spectrum, by frozen waves, found no imaginary mode at its own wavevectors.", "The remaining notes are on the crystal's structure and ground state.", "Learned potentials relaxed some other structures of this formula and put them higher, and DFT didn't calculate them, so one may still be lower."]}, "run_times": {"this_property": ["r²SCAN DFPT Γ-point phonons with their ground state (5 atoms, 1,600 k-points): 3.2 min on 16 vCPUs (Intel Xeon)."]}}